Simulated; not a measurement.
{"formula": "Cs2BiTe3", "space_group": "Cmcm", "property": "orbital make-up of the electronic states", "method": {"name": "r²SCAN+rVV10, with Löwdin's projections of the states", "program": "our DFT code", "known_error": "In our tests on 61 crystals, our DFT code and VASP agreed within 0.05 eV on a centre and 1 point on a share nine times in ten, but another choice of orbitals often changes a share by 10 to 60% of itself, and typically moves a centre by 0.1 eV, or by 0.3 for an early metal's d and 0.7 for a metal's p."}, "notes": ["Our DFT code projects the states on free atoms' orbitals, made orthogonal by Löwdin's method, and our own script averages over energy, so counts and shares are approximate.", "A shell's centre is the mean energy of the middle 80% of its filled states, over all its element's atoms, and its marks are the means around their 10% and 90% points. Its count includes its share of the bonds, so a formally empty shell has one too.", "Energies are from the Fermi level, and states are counted down to −17 eV. A shell may have gaps between its marks, so its centre is a mean and needn't be a level. Weight in a distant band can pull a mark far out, and the centre too.", "Densities of states are of both spins, and are converged to about 5%, except beside narrow peaks and in dips. Those at the Fermi level are averaged over about 0.1 eV, so beside a steep edge they take in its tail.", "The empty d shell of Cs isn't projected on, though those of Ca, Sr and Ba are. So the other atoms' figures take in part of that weight, and can read up to about a fifth higher than they would beside one of those three.", "The rest of the states lies in shells that aren't named, such as most elements' outer s, or in no orbital, as between the atoms. Most metals' empty p shells aren't projected on, so their neighbours' counts and shares take in part of that weight.", "These states are calculated without spin–orbit coupling, which would split Bi 6p, Cs 5p and Te 5p."], "caution": "The crystal's structure or ground state is in some doubt; see the notes after the results.", "values": {"filled_shells": {"Cs 5p": {"electrons_per_atom": 6.0, "centre_eV": -9.42, "lower_mark_eV": -9.8, "upper_mark_eV": -9.2}, "Bi 6s": {"electrons_per_atom": 2.0, "centre_eV": -11.38, "lower_mark_eV": -13.3, "upper_mark_eV": -4.9}, "Bi 6p": {"electrons_per_atom": 2.6, "centre_eV": null, "lower_mark_eV": null, "upper_mark_eV": -2.4}, "Te 5s": {"electrons_per_atom": 1.9, "centre_eV": -10.88, "lower_mark_eV": -12.5, "upper_mark_eV": -8.5}, "Te 5p": {"electrons_per_atom": 4.7, "centre_eV": -2.32, "lower_mark_eV": -4.6, "upper_mark_eV": -1.2}}, "states_at_the_fermi_level_per_eV_per_atom": 0.11, "mean_states_per_eV_per_atom_in_ranges_from_the_fermi_level": {"−1.5 to 0 eV": 0.33, "−0.3 to 0 eV": 0.12, "0 to 0.3 eV": 0.13, "0 to 1.5 eV": 0.33}, "shares_at_the_fermi_level_percent": {"Te 5p": 80, "Bi 6p": 12, "Te 5s": 2, "Bi 6s": 2, "the rest": 5}, "states_at_the_fermi_level_per_eV_per_atom_of_its_element": {"Bi 6s": 0.012, "Bi 6p": 0.078, "Te 5s": 0.004, "Te 5p": 0.18}}, "structure": {"cell": {"a": 14.965, "b": 10.821, "c": 6.788}, "sites": [["Cs", "8g", 0.1421, 0.1711, 0.25], ["Bi", "4c", 0, 0.6023, 0.25], ["Te", "4c", 0, 0.8654, 0.25], ["Te", "8e", 0.3389, 0, 0]], "relaxed_in": "r²SCAN+rVV10", "starting_structure": "a calculated one from the Alexandria database"}, "ground_state": {"method": "r²SCAN+rVV10", "program": "our DFT code", "energy_above_hull_meV_per_atom": 89, "magnetic_order": "none"}, "notes_on_the_results": {"notes": ["Part of Bi 6p lies far down, among the s bands, which pull its lower mark down to −9.7 eV, and can pull its centre too, which comes out at −4.10 eV, so neither is given as a value.", "Within 1.5 eV of the Fermi level the density of states, per eV and atom and averaged over about 0.1 eV, is highest (1.45) at the lower end of that range. Within 1.5 eV of the Fermi level it is lowest (0.053) at +0.80 eV.", "The remaining notes are on the crystal's structure and ground state.", "Learned potentials relaxed some other structures of this formula and put them higher, and DFT didn't calculate them, so one may still be lower."]}, "run_times": {"this_property": ["Our DFT code, r²SCAN+rVV10 single point with density of states (12 atoms, 96 k-points, 640-point k-mesh for the density of states): 3.8 min on 16 vCPUs (Intel Xeon)."]}}